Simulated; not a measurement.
{"formula": "Sc3PtGaAl2Ge2", "space_group": "Amm2", "property": "relaxed structure and formation energy", "method": {"name": "r²SCAN", "program": "dft", "known_error": "On alloys and other crystals with few anions or none in our tests, it missed measured formation enthalpies by 0.05 eV per atom and volumes by 1.5% on average. Its competing phases and elements may have used any of our builds. Put on one zero, their energies agreed within 0.13 meV per atom in nine of ten, but about one magnetic run in fifty ended in another state."}, "notes": ["A learned potential took the relaxation's first steps, and DFT finished it. No distortion of lower symmetry was looked for, except any that an order of spins or orbitals brings, so the crystal may be unstable against one.", "The values with spin–orbit coupling rest on a further run, with no atom moved. All the others leave it out.", "The hull is built from a list of measured and predicted phases of these elements, in the same method. Most of those were relaxed by a learned potential and then loosely by DFT, which in a few left the potential's cell as it was.", "In our tests the cohesive energies of 22 transition metals missed by 0.4 eV per atom on average, and a compound carries its elements' errors in proportion.", "The states at the Fermi level are averaged over about 0.1 eV.", "A label such as Sc1 counts that element's sites, in the structure's order.", "Our list of phases has no other structure of this formula, so none was compared."], "values": {"formation_energy_eV_per_atom": -0.917, "energy_above_hull_meV_per_atom": 5, "cohesive_energy_eV_per_atom": 4.87, "band_gap_eV": 0.0, "states_at_fermi_level_per_eV_per_atom": 0.46, "unenhanced_sommerfeld_coefficient_mJ_per_K2_per_mol_of_atoms": 1.08, "density_g_per_cm3": 6.33, "volume_Å3_per_atom": 17.45, "magnetic_order": "none", "formation_energy_with_spin_orbit_eV_per_atom": -0.915, "band_gap_with_spin_orbit_eV": 0.0, "states_at_fermi_level_with_spin_orbit_per_eV_per_atom": 0.46, "dimensions_of_bonding": 3, "is_polar": true, "nearest_neighbours_Å": {"Pt–Al": 2.56, "Al–Ge": 2.58, "Ga–Ge": 2.62, "Sc–Pt": 2.77}, "neighbours": {"Sc1": "1 Pt at 2.77 Å, 4 Ge at 2.86 Å, 2 Ga at 3.05 Å, 4 Al at 3.17 Å and 4 Sc (2 at 3.45 and 2 at 3.49 Å)", "Sc2": "1 Pt at 2.79 Å, 4 Ge (2 at 2.85 and 2 at 2.86 Å), 4 Al (2 at 3.08 and 2 at 3.17 Å), 2 Ga at 3.14 Å and 4 Sc (1 at 3.45, 1 at 3.49 and 2 at 3.50 Å)", "Pt": "4 Al at 2.56 Å, 2 Ga at 2.63 Å and 3 Sc (1 at 2.77 and 2 at 2.79 Å)", "Ga": "2 Ge at 2.62 Å, 2 Pt at 2.63 Å, 2 Al at 2.79 Å and 6 Sc (2 at 3.05 and 4 at 3.14 Å)", "Al": "2 Pt at 2.56 Å, 2 Ge at 2.58 and 2.60 Å, 1 Al at 2.74 Å, 1 Ga at 2.79 Å and 6 Sc (2 at 3.08 and 4 at 3.17 Å)", "Ge": "2 Al at 2.58 and 2.60 Å, 1 Ga at 2.62 Å and 6 Sc (2 at 2.85 and 4 at 2.86 Å)"}, "shortest_distances_of_other_pairs_Å": {"Ge–Ge": 3.85}, "lowest_mixture_of_other_formulas": [{"formula": "ScGe", "space_group": "Cmcm", "share_of_atoms": 0.326, "formation_energy_eV_per_atom": -0.895, "structure_is_from": "the Materials Project"}, {"formula": "Sc3PtAl3Ge2", "space_group": "P-62m", "share_of_atoms": 0.267, "formation_energy_eV_per_atom": -0.948, "structure_is_from": "OQMD"}, {"formula": "Sc3PtGa5", "space_group": "P-62m", "share_of_atoms": 0.2, "formation_energy_eV_per_atom": -0.868, "structure_is_by_analogy": true}, {"formula": "Sc2Pt6Al15", "space_group": "Cmcm", "share_of_atoms": 0.17, "formation_energy_eV_per_atom": -0.96, "structure_is_from": "OQMD"}, {"formula": "Pt2Al3", "space_group": "P-3m1", "share_of_atoms": 0.037, "formation_energy_eV_per_atom": -1.083, "structure_is_from": "the Materials Project"}], "energy_above_that_mixture_meV_per_atom": 5}, "structure": {"cell": {"a": 4.058, "b": 11.522, "c": 6.719}, "sites": [["Sc", "2a", 0, 0, 0], ["Sc", "4d", 0, 0.2067, 0.3711], ["Pt", "2a", 0, 0, 0.5879], ["Ga", "2b", 0.5, 0, 0.339], ["Al", "4e", 0.5, 0.1191, 0.701], ["Ge", "4e", 0.5, 0.1688, 0.0781]], "relaxed_in": "r²SCAN", "before_relaxation": {"source": "a calculated one from the Open Quantum Materials Database", "space_group": "Amm2", "cell": {"a": 4.069, "b": 11.593, "c": 6.763}, "sites": [["Sc", "2a", 0, 0, 0], ["Sc", "4d", 0, 0.2068, 0.3727], ["Pt", "2a", 0, 0, 0.5889], ["Ga", "2b", 0.5, 0, 0.3384], ["Al", "4e", 0.5, 0.1196, 0.7029], ["Ge", "4e", 0.5, 0.1687, 0.0792]]}}, "notes_on_the_results": {"notes": ["The formation energy is relative to hcp Sc (ferromagnetic in r²SCAN, unlike the real metal; the moments lower that metal by about 40 meV per Sc atom), fcc Pt, α-Ga, fcc Al and diamond Ge.", "No lower state came from starting with parallel or opposed spins."]}, "run_times": {"relaxation_and_ground_state": ["The learned potential PET-MAD, first guess at the structure, which DFT may not use (9 atoms): 17 s on 4 vCPUs (AMD EPYC).", "r²SCAN single point, 8 runs (9 atoms): from 13 s (224 k-points, light settings) to 27 s (540 k-points) on 4 vCPUs (AMD EPYC), summing to 2.7 min.", "r²SCAN single point, 4 runs (spin-polarised, light settings): from 14 s (9 atoms, 224 k-points) to 19 s (18 atoms, 128 k-points) on 16 vCPUs (AMD EPYC), summing to 67 s.", "r²SCAN relaxation (9 atoms, 240 k-points, 5 steps): 14 s on 16 vCPUs (AMD EPYC).", "r²SCAN single point with band energies (9 atoms, 288 k-points, bands at 246 k-points): 12 s on 16 vCPUs (AMD EPYC).", "r²SCAN single point with density of states (9 atoms, 147 k-points, 1,176-point k-mesh for the density of states): 12 s on 16 vCPUs (AMD EPYC).", "r²SCAN+SOC single point with density of states (9 atoms, 147 k-points, 1,176-point k-mesh for the density of states): 37 s on 16 vCPUs (AMD EPYC).", "Together these used 50 vCPU-minutes."]}}